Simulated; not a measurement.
{"formula": "Sr2AlTaO6", "space_group": "Fm-3m", "property": "effective masses", "method": {"name": "r²SCAN without spin–orbit coupling or phonons, as the bare bands' conductivity masses, averaged over each edge's carriers at 300 K", "program": "The DFT code and BoltzTraP2 26.3.1", "known_error": "In our tests against HSE06 with spin–orbit coupling, r²SCAN's mean masses were 8% off for the electrons of 12 semiconductors and 13% off for the holes of nine, which were mostly too light."}, "notes": ["The distance to the next band is the least at one k-point, among the states within 0.1 eV of the edge.", "Spin–orbit coupling on its heavy atoms can change the masses markedly.", "The remaining notes are on the crystal's structure and ground state.", "In a wide-gap oxide of Ti, V, Nb, Ta, Mo or W, the gap in r²SCAN is typically 0 to 15% below the measured edge of absorption, by our tests.", "With spin–orbit coupling a gap in r²SCAN is usually too narrow, so it needn't be nearer the real one than the gap without."], "values": {"electron_mass_mₑ": 1.0, "electron_density_of_states_mass_mₑ": 2.6, "effective_density_of_conduction_states_at_300_K_per_cm3": 1e+20, "conduction_bottom_at": "Γ", "distance_to_the_next_conduction_band_eV": 0.0, "hole_mass_mₑ": 1.8, "hole_density_of_states_mass_mₑ": 5.1, "effective_density_of_valence_states_at_300_K_per_cm3": 2.9e+20, "valence_top_at": "Γ", "distance_to_the_next_valence_band_eV": 0.0}, "structure": {"cell": {"a": 7.787}, "sites": [["Sr", "8c", 0.25, 0.25, 0.25], ["Al", "4a", 0, 0, 0], ["Ta", "4b", 0.5, 0.5, 0.5], ["O", "24e", 0.2457, 0, 0]], "relaxed_in": "r²SCAN", "starting_structure": "a calculated one from the Materials Cloud three-dimensional crystals database, as copied in the data set Massive Atomic Diversity"}, "ground_state": {"method": "r²SCAN", "program": "dft", "energy_above_hull_meV_per_atom": 0, "magnetic_order": "none"}, "notes_on_the_results": {"notes": ["Three bands meet at the conduction bottom.", "Three bands meet at the valence top."]}, "run_times": {"this_property": ["r²SCAN single point with band energies, 4 runs (10 atoms, 4×4×4 k-mesh): from 2 s (bands at 22 k-points) to 7 s (bands at 169 k-points) on 4 vCPUs (AMD EPYC), summing to 18 s.", "r²SCAN single point with band energies, 2 runs (10 atoms, 4×4×4 k-mesh, bands at 320 k-points): 4 to 6 s each on 16 vCPUs.", "BoltzTraP2, band interpolation and Boltzmann transport (10 atoms, 6 bands, 323 irreducible k-points): 12 s on 4 vCPUs (Intel Xeon).", "Together these used 4.7 vCPU-minutes."]}}